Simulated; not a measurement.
{"formula": "Na2Ag2Br5", "space_group": "Ima2", "property": "relaxed structure and formation energy", "method": {"name": "r²SCAN+rVV10", "program": "dft", "known_error": "On compounds with a large volume per atom in our tests, it missed measured formation enthalpies by 0.06 eV per atom and volumes by 1.7% on average. Its competing phases and elements may have used any of our builds. Put on one zero, their energies agreed within 0.13 meV per atom in nine of ten, but about one magnetic run in fifty ended in another state."}, "notes": ["A learned potential took the relaxation's first steps, and DFT finished it. No distortion of lower symmetry was looked for, except any that an order of spins or orbitals brings, so the crystal may be unstable against one.", "The hull is built from a list of measured and predicted phases of these elements, in the same method. Most of those were relaxed by a learned potential and then loosely by DFT, which in a few left the potential's cell as it was.", "In our tests the cohesive energies of 22 transition metals missed by 0.4 eV per atom on average, and a compound carries its elements' errors in proportion.", "The states at the Fermi level are averaged over about 0.1 eV.", "A label such as Ag1 counts that element's sites, in the structure's order.", "The formation energy is relative to bcc Na, fcc Ag and solid Br₂.", "Our list of phases has no other structure of this formula, so none was compared."], "caution": "Some of these results are doubtful; see the notes after them.", "structure": {"cell": {"a": 17.629, "b": 7.57, "c": 7.563}, "sites": [["Na", "8c", 0.1076, 0.0543, 0], ["Ag", "4a", 0, 0, 0.4052], ["Ag", "4b", 0.25, 0.5988, 0.0534], ["Br", "4b", 0.25, 0.5834, 0.4005], ["Br", "8c", 0.0308, 0.7546, 0.6567], ["Br", "8c", 0.1454, 0.0962, 0.3823]], "relaxed_in": "r²SCAN+rVV10", "before_relaxation": {"source": "a calculated one from the Alexandria database", "space_group": "Ima2", "cell": {"a": 18.362, "b": 7.698, "c": 7.79}, "sites": [["Na", "8c", 0.1132, 0.0546, 0], ["Ag", "4a", 0, 0, 0.3894], ["Ag", "4b", 0.25, 0.5969, 0.0303], ["Br", "4b", 0.25, 0.5857, 0.3752], ["Br", "8c", 0.0253, 0.745, 0.632], ["Br", "8c", 0.1428, 0.09, 0.3766]]}}, "values": {"formation_energy_eV_per_atom": -0.941, "energy_above_hull_meV_per_atom": 65, "cohesive_energy_eV_per_atom": 2.72, "band_gap_eV": 0.0, "states_at_fermi_level_per_eV_per_atom": 0.36, "unenhanced_sommerfeld_coefficient_mJ_per_K2_per_mol_of_atoms": 0.84, "density_g_per_cm3": 4.35, "volume_Å3_per_atom": 28.04, "magnetic_order": "none", "dimensions_of_bonding": 3, "is_polar": true, "nearest_neighbours_Å": {"Ag–Br": 2.63, "Na–Br": 2.82}, "neighbours": {"Na": "6 Br (5 at 2.82 to 3.11 and 1 at 3.70 Å) and 1 Ag at 3.63 Å [1 more Br at 3.84 Å]", "Ag1": "6 Br (2 at 2.67, 2 at 2.71 and 2 at 2.75 Å) [AgBr₆ octahedron, angles 87 to 94°]", "Ag2": "4 Br (1 at 2.63, 1 at 2.67 and 2 at 2.69 Å) [AgBr₄, with angles of 86, 107, 117 and 118°]", "Br1": "2 Ag at 2.63 and 2.67 Å and 2 Na at 2.82 Å", "Br2": "2 Ag at 2.71 and 2.75 Å and 3 Na (1 at 2.95, 1 at 3.11 and 1 at 3.70 Å)", "Br3": "2 Ag at 2.67 and 2.69 Å and 2 Na at 2.87 and 2.98 Å"}, "shortest_distances_of_other_pairs_Å": {"Na–Na": 3.88}, "lowest_mixture_of_other_formulas": [{"formula": "Ag3Br4", "space_group": "C2/m", "share_of_atoms": 0.518, "formation_energy_eV_per_atom": -0.397, "structure_is_by_analogy": true}, {"formula": "NaBr", "space_group": "Fm-3m", "share_of_atoms": 0.444, "formation_energy_eV_per_atom": -1.8, "structure_is_from": "the Materials Project"}, {"formula": "Br2", "share_of_atoms": 0.037}], "energy_above_that_mixture_meV_per_atom": 65}, "notes_on_the_results": {"notes": ["Through its 6 Br, Na shares a face with 1 Ag, edges with 1 Na and 2 Ag, and corners with 7 Na (Na–Br–Na 110 to 149°) and 5 Ag. Through its 6 Br, Ag1 shares faces with 2 Na, edges with 4 Na, and corners with 2 Na and 6 Ag (Ag–Br–Ag 118 to 157°). Through its 4 Br, Ag2 shares corners with 8 Na and 4 Ag (Ag–Br–Ag 113 to 118°).", "The relaxed crystal is itself among the listed phases, one from Alexandria.", "No lower state came from starting with parallel or opposed spins. The first, coarse run had moments, which died in the relaxation.", "By the formula's charges, there are holes on its Ag or its anions, which r²SCAN+rVV10 may spread too far. So the real crystal may have moments or a gap, as most other salts with such holes do in our calculations."]}, "run_times": {"relaxation_and_ground_state": ["The learned potential PET-MAD, first guess at the structure, which DFT may not use (18 atoms): 9 s on 4 vCPUs (AMD EPYC).", "r²SCAN+rVV10 single point, 2 runs (18 atoms): 29 s (36 k-points, light settings) and 48 s (3×3×3 k-mesh, spin-polarised) on 4 vCPUs (Intel Xeon).", "r²SCAN+rVV10 single point, 12 runs: from 14 s (18 atoms, 36 k-points, spin-polarised, light settings) to 74 s (36 atoms, 18 k-points, spin-polarised, light settings) on 16 vCPUs (Intel Xeon), summing to 5.8 min.", "r²SCAN+rVV10 relaxation, 2 runs (18 atoms, 75 k-points, spin-polarised, 6 steps): 59 to 77 s each on 16 vCPUs (Intel Xeon).", "r²SCAN+rVV10 single point with band energies (18 atoms, 120 k-points, bands at 95 k-points): 53 s on 16 vCPUs (Intel Xeon).", "Together these used 2.5 vCPU-hours."]}}